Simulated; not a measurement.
{"formula": "Sr4PdBi8", "space_group": "Pmm2", "property": "plasma frequency and Fermi velocity", "method": {"name": "r²SCAN+rVV10", "program": "The DFT code and BoltzTraP2 26.3.1", "known_error": "In our tests on 28 metals, its plasma frequencies missed the measured ones by 13% in the median and were mostly too high, most of all in the magnets Fe and FeSn, at 1.7 and 2.6 times the measured."}, "notes": ["BoltzTraP2 interpolated the bands from 630 irreducible k-points. The sums over the Fermi surface are at 300 K, without spin–orbit coupling. The plasma frequency is Drude's, unscreened. All electrons are taken to have one mean free path λ, which isn't calculated. Correlations that make electrons heavier are left out."], "values": {"plasma_frequency_eV": 3.48, "rms_fermi_velocity_1e5_m_per_s": 6.67, "resistivity_times_mean_free_path_1e-16_ohm_m2": 31.3, "lowest_plasma_frequency_eV": 1.33, "highest_plasma_frequency_eV": 4.28, "resistivity_times_mean_free_path_along_best_axis_1e-16_ohm_m2": 23.0, "resistivity_times_mean_free_path_along_worst_axis_1e-16_ohm_m2": 110}, "structure": {"cell": {"a": 4.68, "b": 4.893, "c": 18.135}, "sites": [["Sr", "1a", 0, 0, 0], ["Sr", "1b", 0, 0.5, 0.4845], ["Sr", "1c", 0.5, 0, 0.1969], ["Sr", "1d", 0.5, 0.5, 0.6979], ["Pd", "1a", 0, 0, 0.7783], ["Bi", "1a", 0, 0, 0.3473], ["Bi", "1a", 0, 0, 0.6284], ["Bi", "1b", 0, 0.5, 0.1577], ["Bi", "1b", 0, 0.5, 0.8558], ["Bi", "1c", 0.5, 0, 0.5123], ["Bi", "1c", 0.5, 0, 0.8547], ["Bi", "1d", 0.5, 0.5, 0.0387], ["Bi", "1d", 0.5, 0.5, 0.3335]], "relaxed_in": "r²SCAN+rVV10", "starting_structure": "a calculated one from the Alexandria database"}, "ground_state": {"method": "r²SCAN+rVV10", "program": "dft", "energy_above_hull_meV_per_atom": 26, "magnetic_order": "none"}, "notes_on_the_results": {"notes": ["The plasma frequency is 4.28 eV along b, 4.04 along a and 1.33 along c, with a root mean square of 3.48. On their own k-mesh, these sums have 0.33 states per eV and atom at the Fermi level.", "The resistivity times λ is 23.0 × 10⁻¹⁶ Ω m² along a, 23.1 along b and 110 along c, with a harmonic mean of 31.3."]}, "run_times": {"this_property": ["r²SCAN+rVV10 single point with band energies, 7 runs (13 atoms, 112 k-points): from 19 s (bands at 48 k-points) to 98 s (bands at 320 k-points) on 16 vCPUs (AMD EPYC), summing to 7.2 min.", "BoltzTraP2, band interpolation and Boltzmann transport, 4 runs (13 atoms, 9 bands): from 5 s (48 irreducible k-points) to 8 s (630 irreducible k-points) on 4 vCPUs (AMD EPYC), summing to 24 s.", "Together these used 1.9 vCPU-hours."]}}